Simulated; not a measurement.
{"formula": "MgZrCoNi", "space_group": "F-43m", "property": "optical response and colour of a metal", "method": {"name": "r²SCAN", "program": "dft", "known_error": "In our tests on 21 metals, its reflectance near 633 nm missed the measured one by 4 percentage points in the median, but by 19 to 28 in copper, TiN and AuAl₂, and in an earlier test by 38 in VN."}, "notes": ["The spectrum is that of independent particles, without local fields or spin–orbit coupling. The free electrons' damping isn't calculated, but taken as 0.1 eV. The transitions between bands are smeared by 0.1 eV, and their lifetimes, which would smooth peaks and dips, are left out.", "A reflectance is a flat surface's at normal incidence, and the colour is that of its mirror reflection in daylight. They and ε are means over polarisations. The film is free-standing and has that mean ε, and the sunlight is AM1.5G. The sphere is far smaller than the wavelength, and a value for a range is a mean over photon energy.", "These are the figures of the magnetic order that is given, and can change much with that order. The plasma energy and colour can be far off if the moments are false. Its magnetic order, with its orbitals, has less symmetry than the structure, and so adds to any difference between polarisations. Domains, or warmth, would average that part out.", "The lowest plasmon is taken as the first energy at which ε₁ rises through zero with an ε₂ under 2, or under 5 if that zero is sharp. The strongest peak of energy loss can lie far higher. Over 8 eV ε₁ often grazes zero, so the plasmon can be many eV wide, and another zero could have counted. Its energy hasn't been tested against measurement.", "The remaining notes are on the crystal's structure and ground state.", "r²SCAN puts the magnetic metals Cr, Fe and Co too low in energy beside many of their compounds, so one that has been made can seem unstable, most of all where that element is among its competing phases.", "r²SCAN can give a metal moments that are too large, or that the real one lacks, and can choose the wrong order."], "values": {"unscreened_plasma_energy_of_free_electrons_eV": 3.96, "lowest_plasmon_eV": 14.45, "interband_onset_eV": null, "reflectance_percent": {"450 nm": 47, "550 nm": 52, "633 nm": 56, "650 nm": 56}, "permittivity_at_633_nm": {"ε1": -0.04, "ε2": 22}, "interband_ε2": {"0.5 eV": 43, "0.75 eV": 26, "1 eV": 22, "1.25 eV": 21, "1.5 eV": 23, "2 eV": 21, "3 eV": 15, "5 eV": 8.0}, "plasmonic_quality_−ε1/ε2_at_633_nm": 0.0, "colour_CIELAB": {"L*": 77, "a*": 2, "b*": 5, "C*": 6}, "sunlight_absorbed_by_an_opaque_piece_percent": 45, "daylight_through_a_10_nm_film_percent": 25, "width_of_hyperbolic_range_eV": null, "absorption_of_a_small_sphere_in_water_um2_per_um3": {"400 to 700 nm": 15, "700 to 1350 nm": 5.7}, "mean_interband_ε2_from_800_to_2500_nm": 24}, "structure": {"cell": {"a": 6.227}, "sites": [["Mg", "4a", 0, 0, 0], ["Zr", "4b", 0.5, 0.5, 0.5], ["Co", "4c", 0.25, 0.25, 0.25], ["Ni", "4d", 0.75, 0.75, 0.75]], "relaxed_in": "r²SCAN", "starting_structure": "a calculated one from the Alexandria database"}, "ground_state": {"method": "r²SCAN", "program": "dft", "energy_above_hull_meV_per_atom": 36, "magnetic_order": "antiferromagnetic"}, "notes_on_the_results": {"notes": ["The mean ε₁ first rises through zero at 1.08 eV, but with an ε₂ of 23 that is too damped to count as a plasmon. The lowest zero that is sharp, or has little loss, is the plasmon at 14.45 eV.", "The mean ε₂ of the transitions between bands is already over 1 at 0.3 eV, the lowest energy that is looked at, so no onset is given. A clear window, in which it stays under 1 just above the plasmon, is looked for only where the plasmon lies under 5 eV.", "At 633 nm, by axis, ε is −0.93 + 22i along a, −0.93 + 22i along b and 1.7 + 24i along c.", "The absorption of a small sphere of it in water has no strong, clear peak between 0.5 and 5 eV, but rises to 67 μm² per μm³ by 5 eV. The sphere's plasmon needs ε₁ near −3.5 and a small ε₂.", "From 2.93 eV to 3.52 eV, ε₁ is negative for one polarisation and positive for another, and that is the widest of several such stretches. But to count as hyperbolic it has to be larger in size than ε₂ in both, and no such range is 0.05 eV wide. Within that stretch it comes nearest at 3.30 eV, where ε is −1.2 + 12i along c and 1.3 + 13i along b.", "The order of its spins splits polarisations that the structure makes alike, so its contrast between polarisations and any hyperbolic range may owe something to that order, and aren't given as values."]}, "run_times": {"this_property": ["r²SCAN single point with independent-particle optics (8 atoms, 720 k-points, 180-point k-mesh for the optics, 126 bands, k·p interpolation between the k-points, spin-polarised): 3.3 min on 4 vCPUs (AMD EPYC)."]}}